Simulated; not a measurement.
{"formula": "Cu2PtS4", "space_group": "Imma", "property": "plasma frequency and Fermi velocity", "method": {"name": "r²SCAN", "program": "The DFT code and BoltzTraP2 26.3.1", "known_error": "In our tests on 28 metals, its plasma frequencies missed the measured ones by 13% in the median and were mostly too high, most of all in the magnets Fe and FeSn, at 1.7 and 2.6 times the measured."}, "notes": ["BoltzTraP2 interpolated the bands from 171 irreducible k-points. The sums over the Fermi surface are at 300 K, without spin–orbit coupling. The plasma frequency is Drude's, unscreened. All electrons are taken to have one mean free path λ, which isn't calculated. Correlations that make electrons heavier are left out."], "structure": {"cell": {"a": 6.698, "b": 6.943, "c": 10.33}, "sites": [["Cu", "4c", 0.25, 0.25, 0.25], ["Cu", "4e", 0, 0.25, 0.6518], ["Pt", "4a", 0, 0, 0], ["S", "8h", 0, 0.0228, 0.2296], ["S", "8i", 0.2438, 0.25, -0.0012]], "relaxed_in": "r²SCAN", "starting_structure": "a calculated one from the Alexandria database"}, "values": {"plasma_frequency_eV": 2.17, "rms_fermi_velocity_1e5_m_per_s": 2.86, "resistivity_times_mean_free_path_1e-16_ohm_m2": 31.0, "lowest_plasma_frequency_eV": 1.62, "highest_plasma_frequency_eV": 2.59, "resistivity_times_mean_free_path_along_best_axis_1e-16_ohm_m2": 23.0, "resistivity_times_mean_free_path_along_worst_axis_1e-16_ohm_m2": 49.7}, "ground_state": {"method": "r²SCAN", "program": "dft", "energy_above_hull_meV_per_atom": 43, "magnetic_order": "none"}, "notes_on_the_results": {"notes": ["The plasma frequency is 2.59 eV along b, 2.19 along c and 1.62 along a, with a root mean square of 2.17. On their own k-mesh, these sums have 0.38 states per eV and atom at the Fermi level.", "The resistivity times λ is 23.0 × 10⁻¹⁶ Ω m² along b, 30.2 along c and 49.7 along a, with a harmonic mean of 31.0."]}, "run_times": {"this_property": ["r²SCAN single point with band energies, 3 runs (14 atoms, 200 k-points): from 14 s (bands at 58 k-points) to 26 s (bands at 171 k-points) on 16 vCPUs (Intel Xeon), summing to 60 s.", "BoltzTraP2, band interpolation and Boltzmann transport, 2 runs (14 atoms, 7 bands): 3 s (58 irreducible k-points) and 3 s (171 irreducible k-points) on 4 vCPUs (AMD EPYC).", "Together these used 16 vCPU-minutes."]}}